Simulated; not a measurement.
{"formula": "Ag3AuO2", "space_group": "R-3m", "property": "band gap under pressure", "method": {"name": "r²SCAN, from cells of slightly less and more volume with the shape and atoms relaxed, at 0 K", "program": "dft", "known_error": "In our tests of r²SCAN on nine mostly stiff crystals without moments, the gap's dE/d ln V was on average 1.0 eV from the measured one and its dE/dP 7 meV per GPa, though a soft crystal's error per GPa can be many times that."}, "notes": ["The slopes leave out spin–orbit coupling, which can change them.", "The remaining notes are on the crystal's structure and ground state.", "r²SCAN puts Cu's and Ag's filled d levels too high, so such a compound's gap is typically 0.8 to 1.5 eV too narrow, and can close."], "caution": "Some of these results are doubtful; see the notes after them.", "values": {"gap_slope_with_pressure_meV_per_GPa": 8.3, "gap_slope_with_log_volume_eV": -0.6, "least_direct_gap_slope_with_log_volume_eV": -0.99, "hydrostatic_bulk_modulus_GPa": 72.5}, "structure": {"cell": {"a": 7.059, "c": 7.408}, "sites": [["Ag", "9d", 0.5, 0, 0.5], ["Au", "3b", 0, 0, 0.5], ["O", "6c", 0, 0, 0.2296]], "relaxed_in": "r²SCAN", "starting_structure": "a calculated one, made by putting other elements into a structure from the Materials Project or the Crystallography Open Database and relaxing it with the learned potential PET-OMat"}, "ground_state": {"method": "r²SCAN", "program": "dft", "energy_above_hull_meV_per_atom": 21, "band_gap_eV": 0.67, "band_gap_with_spin_orbit_eV": 0.73, "magnetic_order": "none"}, "notes_on_the_results": {"notes": ["With 2% less and more volume (steps of 0.02 in ln V), and the shape and atoms relaxed, the pressure changes by +1.50 and −1.39 GPa, which is a bulk modulus of 72.5 GPa. Each 1% of volume changes a by 0.04% and c by 0.92%.", "The r²SCAN gap changes by +11 meV when squeezed and by −13 meV when stretched, so dE/d ln V is −0.60 eV and dE/dP is 8.3 meV per GPa.", "The least direct gap changes by +19 meV when squeezed and by −20 meV when stretched, so its dE/d ln V is −0.99 eV and its dE/dP is 13.6 meV per GPa.", "Its elastic constants didn't settle whether the structure is mechanically stable, and these results are for it with its symmetry kept.", "A slope of under 1 eV in the volume is within the method's error, so even its sign is unsure."]}, "run_times": {"this_property": ["r²SCAN relaxation in a fixed cell, 7 runs (6 atoms, 500 k-points): from 11 s (1 step) to 21 s (3 steps) on 4 vCPUs (AMD EPYC), summing to 1.8 min.", "r²SCAN single point with band energies, 3 runs (6 atoms, bands at 30 k-points): from 7 s to 8 s (both of those: 250 k-points) on 4 vCPUs (AMD EPYC), summing to 22 s.", "Together these used 8.5 vCPU-minutes."]}}